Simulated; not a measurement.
{"formula": "ZnC2S2O6F6", "space_group": "R-3", "property": "phonon spectrum", "method": {"name": "harmonic phonons by finite displacements in r²SCAN+rVV10", "program": "The DFT code for the forces and phonopy 4.13 for the interpolation, with our own scripts for the force constants and sums", "known_error": "In our tests of r²SCAN on insulators without moments, the highest optical frequency at Γ, without any longitudinal shift, was typically 1.3% from the measured one (91 crystals) and the entropy at 298 K 1.2% (62), with nine in ten within about 6 and 4%, but one soft polar mode was 30% too low."}, "notes": ["The force constants are from frozen waves at 4 distinct wavevectors, on a superlattice that is at least 9 Å across.", "The LO–TO splitting is from Born charges and ε∞ found by perturbation theory with r²SCAN.", "The optical frequencies at Γ are without the shift of the longitudinal modes.", "The sums over the modes are given whether or not the crystal survives to each temperature, and leave out anharmonicity and thermal expansion.", "An instability between the calculated wavevectors could be missed, as could a weak one to a uniform strain.", "The Debye temperature is that of a Debye spectrum with the same mean frequency, and can lie far from the usual one, which rests on the sound waves.", "The dispersion's lines are in the reciprocal axes of the conventional cell, and run from Γ up to the wave that doubles the primitive cell. A point with * is interpolated, which is least sure for the lowest branches, and can make a real mode imaginary. At ζ = 0 the longitudinal modes have their shift for that direction. On a superlattice under 10 Å across, a low mode with * can be off by half or more, as one was in our test of HfVGe.", "Wavevectors q are in the reciprocal axes of the conventional cell.", "The remaining notes are on the crystal's structure and ground state.", "The gap in r²SCAN+rVV10 is typically 20 to 30% too narrow, by our tests."], "caution": "Some of these results are doubtful; see the notes after them.", "structure": {"cell": {"a": 4.868, "c": 30.664}, "sites": [["Zn", "3a", 0, 0, 0], ["C", "6c", 0, 0, 0.2212], ["S", "6c", 0, 0, 0.2814], ["O", "18f", 0.0311, 0.39, 0.3738], ["F", "18f", 0.0212, 0.2675, 0.2068]], "relaxed_in": "r²SCAN+rVV10", "starting_structure": "a calculated one from the Materials Cloud three-dimensional crystals database, as copied in the data set Massive Atomic Diversity"}, "values": {"has_imaginary_modes": null, "highest_frequency_cm-1": 1312, "optical_frequencies_at_gamma_cm-1": [55, 55, 58, 58, 66, 74, 112, 112, 138, 159, 159, 169, 231, 231, 239, 239, 253, 254, 353, 356, 356, 357, 360, 360, 519, 519, 521, 521, 581, 581, 585, 585, 611, 646, 766, 768, 1017, 1073, 1160, 1160, 1165, 1165, 1208, 1209, 1209, 1213, 1219, 1219], "highest_longitudinal_frequency_at_gamma_cm-1": 1311, "frequencies_at_zone_boundary_cm-1": {"q = (0, 0, 3/2)": [20, 20, 44, 44, 44, 65, 65, 66, 77, 110, 110, 123, 160, 160, 178, 227, 227, 242, 242, 252, 259, 355, 358, 358, 358, 358, 362, 519, 519, 521, 521, 581, 581, 585, 585, 646, 648, 766, 768, 1071, 1073, 1159, 1159, 1165, 1165, 1209, 1209, 1213, 1214, 1219, 1219], "q = (1/2, 0, 1/2)": [43, 49, 58, 66, 69, 74, 84, 92, 98, 122, 126, 152, 166, 167, 186, 209, 228, 244, 245, 247, 254, 326, 347, 353, 366, 370, 374, 518, 519, 521, 523, 580, 584, 585, 587, 616, 618, 766, 767, 1015, 1016, 1165, 1181, 1190, 1202, 1207, 1212, 1219, 1238, 1266, 1308], "q = (0, 1/2, 1)": [51, 54, 54, 58, 70, 70, 84, 90, 97, 124, 124, 152, 166, 167, 186, 210, 226, 247, 249, 249, 252, 324, 346, 350, 367, 372, 376, 517, 520, 522, 522, 580, 584, 585, 587, 613, 621, 766, 766, 1009, 1021, 1163, 1183, 1187, 1204, 1208, 1210, 1225, 1239, 1258, 1309]}, "dispersion_cm-1": {"(ζ, 0, 0)": {"ζ = 0": [0, 0, 0, 55, 56, 58, 58, 66, 74, 112, 112, 138, 159, 169, 189, 231, 231, 239, 243, 253, 254, 353, 356, 357, 360, 360, 360, 519, 519, 521, 527, 581, 581, 585, 590, 611, 645, 767, 768, 1017, 1073, 1160, 1165, 1165, 1167, 1208, 1209, 1209, 1213, 1219, 1311], "ζ = 3/4*": [25, 39, 56, 57, 63, 67, 73, 77, 88, 119, 129, 144, 153, 163, 185, 227, 231, 239, 244, 251, 252, 336, 349, 354, 364, 365, 373, 517, 519, 521, 524, 578, 581, 586, 588, 621, 632, 766, 767, 1021, 1033, 1160, 1175, 1178, 1191, 1206, 1211, 1212, 1229, 1247, 1299], "ζ = 3/2": [51, 54, 54, 58, 70, 70, 84, 90, 97, 124, 124, 152, 166, 167, 186, 210, 226, 247, 249, 249, 252, 324, 346, 350, 367, 372, 376, 517, 520, 522, 522, 580, 584, 585, 587, 613, 621, 766, 766, 1009, 1021, 1163, 1183, 1187, 1204, 1208, 1210, 1225, 1239, 1258, 1309]}, "(ζ, ζ, 0)": {"ζ = 0": [0, 0, 0, 55, 56, 58, 58, 66, 74, 112, 112, 138, 159, 169, 189, 231, 231, 239, 243, 253, 254, 353, 356, 357, 360, 360, 360, 519, 519, 521, 527, 581, 581, 585, 590, 611, 645, 767, 768, 1017, 1073, 1160, 1165, 1165, 1167, 1208, 1209, 1209, 1213, 1219, 1311], "ζ = 1/3*": [42, 56, 59, 66, 70, 72, 93, 93, 109, 123, 123, 158, 160, 161, 180, 222, 224, 243, 245, 247, 253, 332, 332, 355, 369, 371, 373, 520, 520, 520, 521, 582, 583, 583, 585, 615, 615, 766, 766, 1014, 1014, 1174, 1186, 1191, 1205, 1208, 1209, 1241, 1244, 1247, 1300], "ζ = 1/2": [51, 54, 54, 58, 70, 70, 84, 90, 97, 124, 124, 152, 166, 167, 186, 210, 226, 247, 249, 249, 252, 324, 346, 350, 367, 372, 376, 517, 520, 522, 522, 580, 584, 585, 587, 613, 621, 766, 766, 1009, 1021, 1163, 1183, 1187, 1204, 1208, 1210, 1225, 1239, 1258, 1309]}, "(0, 0, ζ)": {"ζ = 0": [0, 0, 0, 55, 55, 58, 58, 66, 74, 112, 112, 138, 159, 159, 176, 231, 231, 239, 239, 253, 255, 356, 356, 357, 360, 360, 360, 519, 519, 521, 521, 581, 581, 585, 585, 645, 649, 767, 768, 1071, 1073, 1160, 1160, 1165, 1165, 1209, 1209, 1213, 1214, 1219, 1219], "ζ = 3/4*": [13, 13, 30, 48, 48, 63, 63, 66, 75, 111, 111, 131, 160, 160, 177, 229, 229, 241, 241, 252, 258, 356, 357, 357, 360, 360, 361, 519, 519, 521, 521, 581, 581, 585, 585, 646, 648, 767, 768, 1071, 1073, 1160, 1160, 1165, 1165, 1209, 1209, 1213, 1214, 1219, 1219], "ζ = 3/2": [20, 20, 44, 44, 44, 65, 65, 66, 77, 110, 110, 123, 160, 160, 178, 227, 227, 242, 242, 252, 259, 355, 358, 358, 358, 358, 362, 519, 519, 521, 521, 581, 581, 585, 585, 646, 648, 766, 768, 1071, 1073, 1159, 1159, 1165, 1165, 1209, 1209, 1213, 1214, 1219, 1219]}}, "density_of_states": {"bin_width_cm-1": 100, "percent_of_modes": [17, 12, 12, 12, 0, 16, 4, 4, 0, 0, 4, 7, 11, 2]}, "mean_frequency_cm-1": 519, "mean_frequency_by_element_cm-1": {"Zn": 169, "C": 968, "S": 679, "O": 515, "F": 378}, "debye_temperature_of_the_mean_frequency_K": 995, "widest_gap_cm-1": 241, "branch_groups": [{"branches": 15, "range_cm-1": [0, 191], "kinetic_energy_percent": {"F": 45, "O": 26, "Zn": 15}}, {"branches": 6, "range_cm-1": [209, 259], "kinetic_energy_percent": {"O": 49, "F": 37}}, {"branches": 6, "range_cm-1": [324, 376], "kinetic_energy_percent": {"O": 53, "F": 35}}, {"branches": 4, "range_cm-1": [517, 527], "kinetic_energy_percent": {"F": 54, "O": 36}}, {"branches": 4, "range_cm-1": [578, 590], "kinetic_energy_percent": {"O": 43, "F": 37, "S": 15}}, {"branches": 2, "range_cm-1": [611, 649], "kinetic_energy_percent": {"S": 45, "O": 36, "F": 13}}, {"branches": 2, "range_cm-1": [766, 768], "kinetic_energy_percent": {"F": 75, "C": 11}}, {"branches": 2, "range_cm-1": [1009, 1073], "kinetic_energy_percent": {"O": 65, "C": 19, "F": 11}}, {"branches": 10, "range_cm-1": [1159, 1312], "kinetic_energy_percent": {"C": 41, "O": 27, "S": 20, "F": 13}}], "zero_point_energy_meV_per_atom": 96.4, "vibrational_free_energy_meV_per_atom": {"50 K": 96, "100 K": 93, "200 K": 83, "298 K": 65, "600 K": -18, "1000 K": -178}, "vibrational_entropy_J_per_K_mol_atoms": {"50 K": 2.7, "100 K": 6.9, "200 K": 13.9, "298 K": 19.6, "600 K": 32.6, "1000 K": 43.9}, "isochoric_heat_capacity_J_per_K_mol_atoms": {"50 K": 4.2, "100 K": 7.8, "200 K": 12.7, "298 K": 15.8, "600 K": 21.0, "1000 K": 23.2}, "isochoric_specific_heat_at_298_K_J_per_g_K": 0.74, "mean_on_site_force_constant_N_per_m": {"Zn": 142, "C": 769, "S": 1241, "O": 389, "F": 282}, "rms_displacement_along_one_axis_at_298_K_Å": null, "rms_displacement_along_one_axis_at_0_K_Å": null, "rms_displacement_by_axis_at_298_K_Å": null}, "ground_state": {"method": "r²SCAN+rVV10", "program": "dft", "energy_above_hull_meV_per_atom": 127, "magnetic_order": "none"}, "notes_on_the_results": {"notes": ["The zone's boundary is listed only where a wave doubles the cell. The softest mode there has 33% of its kinetic energy on O, 21% on F, 21% on Zn and 21% on S, and moves the atoms mostly perpendicular to c.", "A mode at Γ or on the zone's boundary is too soft, beside the calculation's noise, to be sure of its frequency or that it's real, so the displacements are unsettled and may be far off, and the sums at 50 to 200 K are less sure than the rest."]}, "run_times": {"this_property": ["r²SCAN+rVV10 single point (17 atoms, 128 k-points): 19 s on 4 vCPUs (AMD EPYC).", "r²SCAN+rVV10 single point, 81 runs: from 9 s (17 atoms, 128 k-points) to 53 s (34 atoms, 64 k-points) on 16 vCPUs, summing to 29 min.", "r²SCAN DFPT permittivity and Born charges with their ground state (17 atoms, 49 k-points, further k-points of its own for the field's response): 10 s on 16 vCPUs (AMD EPYC).", "phonopy, phonon spectrum and thermal properties from given force constants (17 atoms): 9 s on 4 vCPUs (AMD EPYC).", "phonopy, phonon density of states from given force constants (17 atoms): 6 s on 4 vCPUs (AMD EPYC).", "phonopy, phonon dispersion from given force constants (17 atoms): 2 s on 4 vCPUs (AMD EPYC).", "Together these used 7.8 vCPU-hours."]}}